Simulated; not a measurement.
{"formula": "Sc7C2Bi3", "space_group": "Cmmm", "property": "magnetic moments under pressure", "method": {"name": "r²SCAN, from cells of slightly less and more volume with the shape and atoms relaxed, at 0 K", "program": "dft", "known_error": "In our tests of r²SCAN on three strongly magnetic metals, the net moment's fall with pressure was within 12% of the measured one in two of them, but three times too small in YFe₂, and in 29 crystals whose d ln m/d ln V was 1 or more, another meta-GGA found no magnetic order in half, and typically differed by a factor of two in the rest."}, "notes": ["The values leave out spin–orbit coupling.", "The remaining notes are on the crystal's structure and ground state.", "r²SCAN can give a metal moments that are too large, or that the real one lacks, and can choose the wrong order."], "caution": "Some of these results are doubtful; see the notes after them.", "values": {"log_moment_slope_with_log_volume": 0.82, "hydrostatic_bulk_modulus_GPa": 72.6}, "structure": {"cell": {"a": 4.541, "b": 23.884, "c": 4.5}, "sites": [["Sc", "2a", 0, 0, 0], ["Sc", "4i", 0, 0.1938, 0], ["Sc", "4i", 0, 0.4048, 0], ["Sc", "4j", 0, 0.096, 0.5], ["C", "4i", 0, 0.0958, 0], ["Bi", "2c", 0.5, 0, 0.5], ["Bi", "4j", 0, 0.3126, 0.5]], "relaxed_in": "r²SCAN", "starting_structure": "a calculated one from the Alexandria database"}, "ground_state": {"method": "r²SCAN", "program": "dft", "energy_above_hull_meV_per_atom": 47, "magnetic_order": "antiferromagnetic"}, "notes_on_the_results": {"notes": ["With 2% less and more volume (steps of 0.02 in ln V), and the shape and atoms relaxed, in the same magnetic order, the pressure changes by +1.56 and −1.34 GPa, which is a bulk modulus of 72.6 GPa. Each 1% of volume changes a by 0.18%, b by 0.53% and c by 0.28%.", "The integral of the spin density's size, which is 0.18 μB per atom, changes by −1.90% when squeezed and by +1.38% when stretched, so d ln m/d ln V is 0.82.", "Its elastic constants didn't settle whether the structure is mechanically stable, and these results are for it with its symmetry kept."]}, "run_times": {"this_property": ["r²SCAN relaxation in a fixed cell, 6 runs (24 atoms, 216 k-points, spin-polarised): from 86 s (3 steps) to 11 min (5 steps) on 16 vCPUs, summing to 27 min."]}}